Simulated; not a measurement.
{"title": "A matched pair for the selective deposition of Ru: Ru(tmm)(CO)₃, with AcOH as the inhibitor, on W(110) and on SiO₂", "precursor": "Ru(tmm)(CO)₃ [tricarbonyl(trimethylenemethane)ruthenium]", "inhibitor": "AcOH [acetic acid]", "co-reactant": "H₂ [hydrogen]", "series": ["Selective deposition: Ru(tmm)(CO)₃ [tricarbonyl(trimethylenemethane)ruthenium], after AcOH [acetic acid], on two surfaces. The first is each member in turn, and the second is amorphous SiO₂ with 4.1 OH per nm²", "Selective deposition: each precursor, after AcOH [acetic acid], on two surfaces. The first is bare W(110), and the second is amorphous SiO₂ with 4.1 OH per nm²", "Selective deposition: Ru(tmm)(CO)₃ [tricarbonyl(trimethylenemethane)ruthenium], after each inhibitor, on two surfaces. The first is bare W(110), and the second is amorphous SiO₂ with 4.1 OH per nm²"], "method": "Plane-wave PAW DFT, on periodic slabs. Learned potentials quenched any glass and proposed the poses and paths, and r²SCAN+rVV10 refined the lowest, so it gives the structures, bond lengths and charges. The other functionals' energies are single points on those structures, with hybrids only where the slab has a gap. A lower pose or path may exist, and only a few sorts of first reaction were searched. On a layer those were up to three sorts at what is left of the surface, and one attack on the inhibitor.", "known_errors": "Such calculations failed our test of whether they predict a measured selectivity. A kinetic rule, which we fixed beforehand, turned their energies into a call of growth on one surface, on the other, or with no selectivity. It was right for 22 of 50 published cases (44%), where always saying “no selectivity” is right for 25. Of the 25 selective cases it got 6 and had 3 backwards, and it called 9 of the other 25 selective. Where all the functionals agreed it was right for 19 of 38. On 24 further cases it got 11, as does that same guess. This tests the slabs, the energies and that rule together, and says nothing of any one energy's accuracy. The simpler comparisons of rates that are given here weren't tested themselves, and neither they nor the methods' agreement should be read as a forecast of whether or where a film grows. Each surface is one small, ideal patch, which is taken to stay as it is. A rate is that of the most reactive site that was found, however scarce, so a face with few such sites can seem as reactive as one with many. Steps, grain boundaries, dirt, later reactions, the precursor's decomposition in the gas and the growth of nuclei are left out, so a ratio of first steps' rates isn't a film's selectivity. This method's transition states missed our check against measurements: r²SCAN+rVV10 put 18 of 19, mostly of small molecules on silicon and metals, lower against the gas than experiments do, and was off by 0.38 eV on average (76% of their mean size, or 3.7 decades in a rate at 250 °C), and rev-vdW-DF2 by 0.30 eV (59%). A second check judged r²SCAN+rVV10's mean errors by pass marks that we fixed beforehand. Its measurements are mostly of small molecules, and its desorptions mostly of weakly bound ones, near 200 K. The 55 free-energy barriers to desorption from metals were 22% off, mostly too high, which passes, but is no better than guessing one value for all (rev-vdW-DF2 was 30% off, mostly too low, and misses). Without Au and Ag r²SCAN+rVV10's error is 32%, which would miss. The 31 on bare oxides and graphite were 18% off, which passes (rev-vdW-DF2 was 29% off, and misses). The 20 prefactors of desorption were 1.5 decades off, mostly too high, which only just passes, but is no better than guessing one value for all. The 16 free-energy barriers to a first reaction on metals were 26% off, mostly too low, which misses (rev-vdW-DF2 was 26% off, mostly too low, and misses). The 14 free-energy barriers to a layer's decomposition on metals were 51% off, mostly too high, which misses, and is no better than guessing one value for all (rev-vdW-DF2 was 50% off, and misses). The worst was four times too high, in a perfect layer that left its fragments no free site, and 3 more layers gave no value. The 10 chances that a precursor reacts at a collision were 4.2 decades off, too high in 8, which misses, and is no better than guessing one value for all (rev-vdW-DF2 was 4.0 decades off, too high in 8, and misses). About half of those references are our estimates from the dose that saturates a face, whereas the calculation is for its best site. The 12 chances that H₂ or CH₄ reacts at a collision with a metal were 1.6 decades off, too high in 12, which passes (rev-vdW-DF2 was 1.0 decades off, too high in 10, and passes). The 43 full layers' densities were 27% off, which misses. On metals the outcome was right for 42 of 43 molecules that react on heating, and 18 of 27 that leave whole, which misses. Another 5 of its slowest cases hadn't ended. No rate was checked for a precursor of Mo, Ru or Hf, on a native oxide, or for any precursor on a layer. The SiO₂ slab isn't in its lowest form. The values here count from the slab as it was prepared, unless they say otherwise.", "definitions": "Energies are electronic ones, in eV, with no zero-point term. A binding energy, a top and a reaction energy count from the surface and the molecule apart, and are negative where they lie lower. A reaction's top is its highest saddle, or what stands in for one, and its products may lie higher still. Its barrier is that top above the whole molecule's bound state, as it's given. No barrier was searched between that state and the gas or a path's start, so the desorption barrier is taken as the binding's size. A reaction's values are those of the site where its path was followed, and its product may lie lower at another. A table of the fastest reaction's rates takes each method's own fastest at each temperature. But on a layer each reaction's way in from the gas was followed too, and gives the top where it's the harder step. A layer's loss counts from the intact layer, with any co-reactant apart. It's that of one of the better-held molecules, so a weaker one may go sooner, and the last ones later. A method that has no value for it is given r²SCAN+rVV10's in the fates. Those and the uptakes are a freshly dosed layer's, before any co-reactant. A star marks what is bound to the surface, and ·H a molecule or ligand that has taken up a hydrogen.", "rates": {"about": "Rates are by transition-state theory, from each named method's energies on r²SCAN+rVV10's structures, with a value for each temperature. The spread is the range of the methods' logarithms. rev-vdW-DF2 and optB88-vdW are close kin, so their agreement shows little. Gases are ideal, with their translation, rigid rotation, symmetry number and spin. Calculated vibrations are r²SCAN+rVV10's harmonic ones, of the whole molecule and of the surface's light atoms that it engages. A small imaginary one counts as real, and any under 50 cm⁻¹ is raised to that. Estimated vibrations come from a rule of ours, which turns a gas's rigid motions into soft vibrations and is fitted to calculated ones, so their prefactors are only typical ones. On 919 calculated states, most of them outside that fit, it misses the free energy's thermal part by 12% on average (about 13-fold in a rate at 280 °C), and by far more with bulky ligands, so it's shifted to match a like calculated state where there is one. For a bulky precursor that is bonded or reacting on an insulator's layer, that shift instead comes from fits of ours to how tightly its structure is held, made on about 4,000 calculated states. With each face left out in turn, they miss those states' thermal part by 5% on average (about threefold in a rate at 250 °C). They're less sure in the most crowded states, and at a top that is no saddle. On a conductor's layer the same fits are used, and are less sure, since they were made on insulators. They're corrected there by half of their mean miss on the clean face, for that precursor or else for others. Every site is taken to cover 0.2 nm², to match the calculated one, to ignore its neighbours and to trap each molecule that strikes it while it's empty. Desorption follows from that by detailed balance. “At once” marks a constant over kT/h, about 10¹³ s⁻¹, where this theory fails and no spread is given. A reaction's rate is how fast an unreacted site is converted for good, if that were its only reaction. A product can fall back until its by-product leaves, or until a further step uses it up, which is assumed to take a second. Only the time that a site spends unreacted is counted, so a rate can exceed that step's. A layer's group that leaves as a molecule counts as lost only once it's in the gas. An H atom that splits off an arriving molecule on a metal is assumed not to return. The rate includes the wait for a molecule, so it can't exceed the collisions, and methods that all reach that limit may still differ on the barrier. Tunnelling, other conformers and a weakly bound molecule's free gliding are left out, so the spread isn't the whole error. These are single steps on an ideal face, and not rates of growth.", "celsius": [150, 250, 350], "pressures_Pa": {"precursor": 10, "inhibitor": 100, "co-reactant": 100}}, "surfaces": {"W(110)": {"is": "bare W(110)", "work_function_eV": {"r²SCAN+rVV10": 4.99}}, "SiO₂": {"is": "amorphous SiO₂ with 4.1 OH per nm²", "note": "This is one patch of 1.5 nm² of one glass, whose sites differ from each other and from other patches'. It has strained small rings, and hollows about 5 Å deep.", "its_form_here": "These are the values of another form of the surface, 0.02 eV below the prepared one in r²SCAN+rVV10, to which it relaxed once a molecule was taken off.", "slab's_band_edges_from_the_vacuum_eV": {"r²SCAN+rVV10": {"highest_filled": -7.92, "lowest_empty": -1.73}, "HSE06-D3(BJ)": {"highest_filled": -8.86, "lowest_empty": -1.55}}}}, "precursor_on_the_clean_surfaces": {"W(110)": {"doubts": ["Some of these results are doubtful; see the notes after them."], "whole_molecule": {"held_by": "12 bonds between its C and the face's W, 3 bonds between its Ru and the face's W, 3 bonds between its O and the face's W and 1 bond between its H and the face's W", "shortest_distances_Å": {"its C to the face's W": 2.08, "its Ru to the face's W": 2.59, "its O to the face's W": 2.01}, "its_most_stretched_bond": "Ru–C, by 74%", "bader_charge_of_the_bound_molecule_e": -3.31, "binding_energy_eV": {"r²SCAN+rVV10": -6.13, "rev-vdW-DF2": -5.33, "optB88-vdW": -4.94, "spread": "1.19 eV (19%)"}, "vibrations": "calculated", "desorption": {"log10_prefactor_per_second_at_250_C": 20.8, "log10_rate_constant_per_second": {"r²SCAN+rVV10": [-54.1, -39.7, -30.1], "rev-vdW-DF2": [-44.6, -32.0, -23.6], "optB88-vdW": [-39.9, -28.3, -20.4], "spread": [14.2, 11.4, 9.7]}}}, "fastest_reaction_by_r²SCAN+rVV10_at_250_C": {"equation": "Ru(tmm)(CO)₃ → C₇H₅O₃Ru* + H*, by C–H scission", "sort": "scission of one of its C–H bonds", "lengths_at_its_top_Å": {"C–H, parting": 1.66}, "bader_charge_of_the_gas's_atoms_at_its_end_e": -3.99, "barrier_eV": {"r²SCAN+rVV10": 0.35, "rev-vdW-DF2": 0.33, "optB88-vdW": 0.35, "spread": "0.02 eV (6%)"}, "top_eV": {"r²SCAN+rVV10": -5.78, "rev-vdW-DF2": -5.0, "optB88-vdW": -4.58, "spread": "1.20 eV (21%)"}, "reaction_energy_eV": {"r²SCAN+rVV10": -6.82, "rev-vdW-DF2": -5.94, "optB88-vdW": -5.52, "spread": "1.30 eV (19%)"}, "vibrations": "calculated", "log10_prefactor_per_second_at_250_C": 13.5}, "log10_rate_of_the_fastest_reaction_per_site_per_second": {"r²SCAN+rVV10": [4.2, 4.2, 4.1], "rev-vdW-DF2": [4.2, 4.2, 4.1], "optB88-vdW": [4.2, 4.2, 4.1], "spread": [0.0, 0.0, 0.0]}, "other_reactions": [{"equation": "Ru(tmm)(CO)₃ → Ru(tmm)(CO)₂* + CO*", "doubts": ["Some of these results are doubtful; see the notes after them."], "r²SCAN+rVV10": {"reaction_energy_eV": -6.37}, "notes_on_the_results": {"doubts": ["At 250 °C its product mostly falls back.", "Its reaction energy is that of a lower form of the product, to which no way was calculated."]}}, {"equation": "Ru(tmm)(CO)₃ → Ru(CO)₃* + tmm*", "doubts": ["Some of these results are doubtful; see the notes after them."], "r²SCAN+rVV10": {"reaction_energy_eV": -6.42}, "notes_on_the_results": {"doubts": ["One of its bonds parts where no saddle was located, so its saddle is that of another stage.", "Its reaction energy is that of a lower form of the product, to which no way was calculated."]}}], "notes_on_the_results": {"doubts": ["The bound molecule has a bond far longer than in the gas (Ru–C, by 74%), so it's only loosely called whole. Its binding, and the barriers that count from it, are those of a molecule that has already opened or partly come apart."]}}, "SiO₂": {"cell": "1.45 nm², 101 atoms before the gas, 1×1 k-points and 540 eV", "whole_molecule": {"held_by": "1 hydrogen bond between its O and the face's H", "shortest_distances_Å": {"its O to the face's H": 2.04}, "bader_charge_of_the_bound_molecule_e": 0.04, "binding_energy_eV": {"r²SCAN+rVV10": -0.86, "rev-vdW-DF2": -0.73, "optB88-vdW": -1.06, "HSE06-D3(BJ)": -0.93, "ωB97M-V": -0.89, "spread": "0.33 eV (38%)"}, "vibrations": "calculated", "desorption": {"log10_prefactor_per_second_at_250_C": 17.6, "log10_rate_constant_per_second": {"r²SCAN+rVV10": [8.8, 10.5, 11.6], "rev-vdW-DF2": [10.3, 12.7], "optB88-vdW": [6.3, 8.5, 9.9], "HSE06-D3(BJ)": [7.9, 9.8, 11.0], "ωB97M-V": [8.4, 10.2, 11.4]}}}, "fastest_reaction_by_r²SCAN+rVV10_at_250_C": {"equation": "O–H* + Ru(tmm)(CO)₃ → O–Ru(CO)₃(tmm·H)*", "doubts": ["Some of these results are doubtful; see the notes after them."], "sort": "addition of the face's O–H to its tmm ligand and its Ru", "lengths_at_its_top_Å": {"O–H, parting": 1.51, "H–C, forming": 1.3, "Ru–O, forming": 3.41}, "bader_charge_of_the_gas's_atoms_at_its_end_e": 0.73, "barrier_eV": {"r²SCAN+rVV10": 1.03, "rev-vdW-DF2": 0.96, "optB88-vdW": 0.96, "HSE06-D3(BJ)": 1.05, "ωB97M-V": 1.02, "spread": "0.09 eV (9%)"}, "top_eV": {"r²SCAN+rVV10": 0.17, "rev-vdW-DF2": 0.24, "optB88-vdW": -0.1, "HSE06-D3(BJ)": 0.12, "ωB97M-V": 0.13, "spread": "0.34 eV (200%)"}, "reaction_energy_eV": {"r²SCAN+rVV10": -1.23, "rev-vdW-DF2": -1.05, "optB88-vdW": -1.39, "HSE06-D3(BJ)": -1.19, "ωB97M-V": -1.33, "spread": "0.34 eV (28%)"}, "vibrations": "calculated", "log10_prefactor_per_second_at_250_C": 12.0, "notes_on_the_results": {"doubts": ["By r²SCAN+rVV10 at 250 °C its product mostly falls back, so its rate rests on the assumed further step, and would be higher if that is quicker.", "Its reaction energy is that of a lower form of the product, to which no way was calculated."]}}, "log10_rate_of_the_fastest_reaction_per_site_per_second": {"r²SCAN+rVV10": [-3.4, -3.8, -5.5], "rev-vdW-DF2": [-4.3, -5.5, -6.9], "optB88-vdW": [-0.3, -2.2, -4.2], "HSE06-D3(BJ)": [-2.8, -4.1, -5.8], "ωB97M-V": [-3.0, -3.0]}, "other_reactions": [{"equation": "Ru(tmm)(CO)₃ → Ru(tmm)(CO)₂* + CO", "doubts": ["Some of these results are doubtful; see the notes after them."], "r²SCAN+rVV10": {"reaction_energy_with_the_by_product_in_the_gas_eV": 0.93}, "notes_on_the_results": {"doubts": ["Its saddle is very loose, or another motion's."]}}]}}, "inhibitor_on_the_clean_surfaces": {"W(110)": {"doubts": ["Some of these results are doubtful; see the notes after them."], "whole_molecule": {"held_by": "1 bond between its C and the face's W and 3 bonds between its O and the face's W", "shortest_distances_Å": {"its C to the face's W": 2.2, "its O to the face's W": 2.11}, "its_most_stretched_bond": "C–O, by 21%", "bader_charge_of_the_bound_molecule_e": -1.06, "binding_energy_eV": {"r²SCAN+rVV10": -2.12, "rev-vdW-DF2": -1.82, "optB88-vdW": -1.83, "spread": "0.30 eV (14%)"}, "vibrations": "calculated", "desorption": {"log10_prefactor_per_second_at_250_C": 18.9, "log10_rate_constant_per_second": {"r²SCAN+rVV10": [-5.9, -1.2, 2.0], "rev-vdW-DF2": [-2.4, 1.7, 4.5], "optB88-vdW": [-2.5, 1.6, 4.4], "spread": [3.5, 2.9, 2.5]}}}, "fastest_reaction_by_r²SCAN+rVV10_at_250_C": {"equation": "AcOH → OAc* + H*, by O–H scission", "sort": "scission of its O–H bond", "lengths_at_its_top_Å": {"O–H, parting": 1.28}, "bader_charge_of_the_gas's_atoms_at_its_end_e": -1.18, "reaction_energy_eV": {"r²SCAN+rVV10": -3.07, "rev-vdW-DF2": -2.72, "optB88-vdW": -2.76, "spread": "0.35 eV (11%)"}, "vibrations": "calculated and estimated", "log10_prefactor_per_second_at_250_C": 15.1}, "other_reactions": [{"equation": "AcOH → C₂H₃O₂* + H*, by C–H scission", "doubts": ["Some of these results are doubtful; see the notes after them."], "r²SCAN+rVV10": {"reaction_energy_eV": -2.24}, "notes_on_the_results": {"doubts": ["Its reaction energy is that of a lower form of the product, to which no way was calculated."]}}], "notes_on_the_results": {"doubts": ["The bound molecule has a bond far longer than in the gas (C–O, by 21%), so it's only loosely called whole."]}}, "SiO₂": {"cell": "1.45 nm², 101 atoms before the gas, 1×1 k-points and 540 eV", "whole_molecule": {"held_by": "2 hydrogen bonds between its O and the face's H and 1 hydrogen bond between its H and the face's O", "shortest_distances_Å": {"its O to the face's H": 1.74, "its H to the face's O": 1.82}, "bader_charge_of_the_bound_molecule_e": 0.03, "binding_energy_eV": {"r²SCAN+rVV10": -1.1, "rev-vdW-DF2": -1.05, "optB88-vdW": -1.18, "HSE06-D3(BJ)": -1.12, "ωB97M-V": -1.06, "spread": "0.13 eV (12%)"}, "vibrations": "calculated", "desorption": {"log10_prefactor_per_second_at_250_C": 17.8, "log10_rate_constant_per_second": {"r²SCAN+rVV10": [5.9, 8.2, 9.7], "rev-vdW-DF2": [6.5, 8.7, 10.1], "optB88-vdW": [4.9, 7.4, 9.0], "HSE06-D3(BJ)": [5.7, 8.0, 9.6], "ωB97M-V": [6.4, 8.6, 10.0], "spread": [1.6, 1.3, 1.1]}}}, "fastest_reaction_by_r²SCAN+rVV10_at_250_C": {"equation": "OH* + AcOH → OAc* + H₂O", "sort": "condensation of its O–H with the face's O–H group", "lengths_at_its_top_Å": {"O–H, parting": 1.17, "Si–O, parting": 1.78, "H–O, forming": 1.22, "Si–O, forming": 1.84}, "reaction_energy_with_the_by_product_in_the_gas_eV": {"r²SCAN+rVV10": 0.02, "rev-vdW-DF2": 0.08, "optB88-vdW": -0.01, "HSE06-D3(BJ)": 0.03, "ωB97M-V": -0.02, "spread": "0.10 eV"}, "the_same_with_the_product_settled_to_a_lower_form_which_the_rates_do_not_use_eV": {"r²SCAN+rVV10": -0.14, "rev-vdW-DF2": -0.14, "optB88-vdW": -0.2, "HSE06-D3(BJ)": -0.17, "ωB97M-V": -0.16, "spread": "0.06 eV (43%)"}, "desorption_barrier_of_the_by_product_eV": {"r²SCAN+rVV10": 0.55, "rev-vdW-DF2": 0.53, "optB88-vdW": 0.59, "HSE06-D3(BJ)": 0.54, "ωB97M-V": 0.48, "spread": "0.11 eV (20%)"}, "vibrations": "calculated", "log10_prefactor_per_second_at_250_C": 12.2}, "other_reactions": [{"equation": "AcOH → OAc* + H*, by O–H scission, opening one of the face's Si–O bonds", "doubts": ["Its top is the highest structure on the lowest way through all that DFT's search calculated, and may be no true saddle.", "Some of these results are doubtful; see the notes after them."], "r²SCAN+rVV10": {"reaction_energy_eV": -0.92}, "notes_on_the_results": {"doubts": ["At 250 °C its product mostly falls back.", "Its top has no imaginary vibration among the atoms that were moved, so it's very flat, or needs more of the face to move."]}}]}}, "inhibitor_layers": {"W(110)": {"molecules_in_the_cell": 11, "molecules_per_nm2": 7.4, "height_Å": 4.7, "bonds_to_the_face": {"O–W": {"for_each_molecule": 1.9, "mean_Å": 2.08}}, "share_of_the_face_hidden_from_above": 0.98, "widest_opening_from_above_Å": 0.5, "widest_opening_with_one_missing_Å": 0.9, "energy_of_adding_the_first_eV": {"r²SCAN+rVV10": -2.27, "rev-vdW-DF2": -2.1, "optB88-vdW": -2.2, "spread": "0.17 eV (7%)"}, "loss_by_heat": {"equation": "C₂H₃O₂* → C₂H₃O* + O*", "doubts": ["An acid's layer on a metal may also decompose by C–H scission, which wasn't searched, and so may go far sooner than this.", "Some of these results are doubtful; see the notes after them."], "top_eV": {"r²SCAN+rVV10": 2.2, "rev-vdW-DF2": 2.13, "optB88-vdW": 2.17, "spread": "0.07 eV (3%)"}, "reaction_energy_eV": {"r²SCAN+rVV10": 2.0, "rev-vdW-DF2": 1.94, "optB88-vdW": 1.96, "spread": "0.06 eV (3%)"}, "vibrations": "calculated and estimated", "log10_rate_of_crossing_its_top_per_molecule_per_second": {"r²SCAN+rVV10": [-12.4, -7.5, -4.1], "rev-vdW-DF2": [-11.5, -6.8, -3.5], "optB88-vdW": [-12.0, -7.2, -3.9], "spread": [0.9, 0.7, 0.6]}, "notes_on_the_results": {"doubts": ["By r²SCAN+rVV10 at 250 °C its product mostly falls back, so its rate of crossing is an upper limit on its decomposing by this path.", "In C₂H₃O₂* → C₂H₃O* + O* nothing was followed to the gas. Its products lie where the path ended, which may be far above their lowest places. So the molecule may decompose nearly as fast as it crosses that top.", "The layer is crowded, in that its weakest molecule gains 1.5 eV less than a lone one in r²SCAN+rVV10. Any one molecule's loss can relieve that, so a fast loss may only thin the layer."]}}, "loss_by_H₂": {"equation": "C₂H₃O₂* + H₂ → AcOH + H*", "doubts": ["Some of these results are doubtful; see the notes after them."], "top_eV": {"r²SCAN+rVV10": 1.62, "rev-vdW-DF2": 1.67, "optB88-vdW": 1.7, "spread": "0.08 eV (5%)"}, "reaction_energy_with_the_by_product_in_the_gas_eV": {"r²SCAN+rVV10": 1.76, "rev-vdW-DF2": 1.6, "optB88-vdW": 1.8, "spread": "0.20 eV (11%)"}, "vibrations": "calculated", "log10_rate_per_molecule_per_second": {"r²SCAN+rVV10": [-16.1, -12.2, -9.5], "rev-vdW-DF2": [-16.7, -12.7, -10.0], "optB88-vdW": [-17.1, -13.0, -10.2], "spread": [1.0, 0.8, 0.7]}, "notes_on_the_results": {"doubts": ["The layer is crowded, in that its weakest molecule gains 1.5 eV less than a lone one in r²SCAN+rVV10. Any one molecule's loss can relieve that, so a fast loss may only thin the layer."]}}}, "SiO₂": {"form": "a layer of C₂H₃O₂ from AcOH, held by O–Si bonds, in place of some of the face's OH (AcOH + OH* → C₂H₃O₂* + H₂O)", "molecules_in_the_cell": 5, "molecules_per_nm2": 3.4, "height_Å": 2.2, "bonds_to_the_face": {"O–Si": {"for_each_molecule": 1.0, "mean_Å": 1.65}}, "hydrogen_bonds": {"the face's O–H to its O": {"for_each_molecule": 0.2, "mean_Å": 1.73}}, "share_of_the_face_hidden_from_above": 0.6, "widest_opening_from_above_Å": 4.5, "widest_opening_with_one_missing_Å": 7.0, "face's_protons_left_in_the_cell": {"O–H": 1}, "energy_of_adding_the_first_eV": {"r²SCAN+rVV10": -0.14, "rev-vdW-DF2": -0.14, "optB88-vdW": -0.2, "HSE06-D3(BJ)": -0.17, "ωB97M-V": -0.16, "spread": "0.06 eV (43%)"}, "loss_by_heat": {"equation": "C₂H₃O₂* + H* → AcOH", "doubts": ["Some of these results are doubtful; see the notes after them."], "top_eV": {"r²SCAN+rVV10": 1.04, "rev-vdW-DF2": 0.92, "optB88-vdW": 0.96, "ωB97M-V": 1.04}, "reaction_energy_with_the_by_product_in_the_gas_eV": {"r²SCAN+rVV10": 1.58, "rev-vdW-DF2": 1.35, "optB88-vdW": 1.54, "HSE06-D3(BJ)": 1.57, "ωB97M-V": 1.6, "spread": "0.25 eV (16%)"}, "vibrations": "calculated", "log10_rate_per_molecule_per_second": {"r²SCAN+rVV10": [0.2, 3.3, 5.2], "rev-vdW-DF2": [2.6, 4.8, 6.3], "optB88-vdW": [0.8, 3.9, 5.8], "HSE06-D3(BJ)": [0.0, 2.8], "ωB97M-V": [0.0, 3.3, 5.2]}, "notes_on_the_results": {"doubts": ["The step C₂H₃O₂* + H* → AcOH uses up a cell's 1 remaining acidic H, so by itself it can take at most 1 of its 5 molecules, and only thins the layer.", "The layer is crowded, in that its weakest molecule gains 0.3 eV less than a lone one in r²SCAN+rVV10. Any one molecule's loss can relieve that, so a fast loss may only thin the layer."]}}, "loss_by_H₂": {"equation": "C₂H₃O₂* + H₂ → AcOH + H*", "doubts": ["Some of these results are doubtful; see the notes after them."], "top_eV": {"r²SCAN+rVV10": 1.58, "rev-vdW-DF2": 1.58, "optB88-vdW": 1.64, "HSE06-D3(BJ)": 1.6, "ωB97M-V": 1.76, "spread": "0.18 eV (11%)"}, "reaction_energy_with_the_by_product_in_the_gas_eV": {"r²SCAN+rVV10": 1.15, "rev-vdW-DF2": 1.04, "optB88-vdW": 1.22, "HSE06-D3(BJ)": 1.04, "ωB97M-V": 1.14, "spread": "0.18 eV (16%)"}, "vibrations": "calculated", "log10_rate_per_molecule_per_second": {"r²SCAN+rVV10": [-16.6, -12.8, -10.3], "rev-vdW-DF2": [-16.5, -12.8, -10.2], "optB88-vdW": [-17.3, -13.4, -10.8], "HSE06-D3(BJ)": [-16.8, -13.0, -10.4], "ωB97M-V": [-18.7, -14.5]}, "notes_on_the_results": {"doubts": ["The layer is crowded, in that its weakest molecule gains 0.3 eV less than a lone one in r²SCAN+rVV10. Any one molecule's loss can relieve that, so a fast loss may only thin the layer."]}}}}, "precursor_on_a_full_layer": {"W(110)": {"not_searched": ["The clean face's reaction Ru(tmm)(CO)₃ → Ru(CO)₃* + tmm* wasn't searched here."], "whole_molecule": {"held_by": "no bond or hydrogen bond, going by distances", "shortest_distances_Å": {"its C to an inhibitor's H": 2.84}, "height_of_its_Ru_above_the_undisturbed_layer's_highest_heavy_atom_Å": 4.0, "bader_charge_of_the_bound_molecule_e": -0.01, "binding_energy_eV": {"r²SCAN+rVV10": -0.4, "rev-vdW-DF2": -0.31, "optB88-vdW": -0.48, "spread": "0.17 eV (42%)"}, "vibrations": "estimated", "desorption": {"log10_rate_constant_per_second": {"r²SCAN+rVV10": ["at once", "at once", "at once"], "rev-vdW-DF2": ["at once", "at once", "at once"], "optB88-vdW": ["at once", "at once", "at once"]}}}, "fastest_reaction_by_r²SCAN+rVV10_at_250_C": {"equation": "[C₂H₃O₂]* + Ru(tmm)(CO)₃ → [C₂H₃O₂]Ru(tmm)(CO)₂* + CO, where the inhibitor's group is in square brackets", "doubts": ["Some of these results are doubtful; see the notes after them."], "sort": "an attack at a lone pair of the inhibitor's O", "lengths_at_its_top_Å": {"Ru–C, parting": 2.87, "Ru–O, forming": 3.05}, "barrier_eV": {"r²SCAN+rVV10": 1.84, "rev-vdW-DF2": 1.83, "optB88-vdW": 1.72, "spread": "0.12 eV (7%)"}, "reaction_energy_with_the_by_product_in_the_gas_eV": {"r²SCAN+rVV10": 0.87, "optB88-vdW": 0.76}, "desorption_barrier_of_the_by_product_eV": {"r²SCAN+rVV10": 0.13, "rev-vdW-DF2": 0.13, "optB88-vdW": 0.18, "spread": "0.05 eV (38%)"}, "vibrations": "estimated", "log10_prefactor_per_second_at_250_C": 12.5, "notes_on_the_results": {"doubts": ["Its saddle wasn't followed down to the reactants and the products."]}}, "log10_rate_of_the_fastest_reaction_per_site_per_second": {"r²SCAN+rVV10": [-17.6, -14.5, -12.3], "rev-vdW-DF2": [-18.6, -15.2, -12.9], "optB88-vdW": [-15.2, -12.5, -10.6], "spread": [3.4, 2.7, 2.3]}}, "SiO₂": {"note": "These take the layer as given, though r²SCAN+rVV10 doesn't show it to stay at 150 or 250 or 350 °C.", "cell": "1.45 nm², with 126 atoms in the slab and its layer, 1×1 k-points and a cutoff of 540 eV", "whole_molecule": {"held_by": "no bond or hydrogen bond, going by distances", "shortest_distances_Å": {"its C to an inhibitor's O": 3.03}, "height_of_its_Ru_above_the_undisturbed_layer's_highest_heavy_atom_Å": 0.7, "bader_charge_of_the_bound_molecule_e": 0.01, "binding_energy_eV": {"r²SCAN+rVV10": -0.61, "rev-vdW-DF2": -0.54, "optB88-vdW": -0.8, "HSE06-D3(BJ)": -0.64, "ωB97M-V": -0.66, "spread": "0.26 eV (43%)"}, "vibrations": "estimated", "desorption": {"log10_prefactor_per_second_at_250_C": 17.6, "log10_rate_constant_per_second": {"r²SCAN+rVV10": [11.6, 12.8, "at once"], "rev-vdW-DF2": [12.5, "at once", "at once"], "optB88-vdW": [9.4, 12.0], "HSE06-D3(BJ)": [11.2, 12.4, "at once"], "ωB97M-V": [12.3, "at once"]}}}, "fastest_reaction_by_r²SCAN+rVV10_at_250_C": {"equation": "[C₂H₃O₂]* + Ru(tmm)(CO)₃ → [C₂H₃O₂]Ru(tmm)(CO)₂* + CO, where the inhibitor's group is in square brackets", "doubts": ["Some of these results are doubtful; see the notes after them."], "sort": "an attack at a lone pair of the inhibitor's O", "lengths_at_its_top_Å": {"Ru–C, parting": 2.78, "Ru–O, forming": 2.63}, "barrier_eV": {"r²SCAN+rVV10": 1.86, "rev-vdW-DF2": 1.84, "optB88-vdW": 1.81, "HSE06-D3(BJ)": 1.89, "ωB97M-V": 1.73, "spread": "0.16 eV (9%)"}, "reaction_energy_with_the_by_product_in_the_gas_eV": {"r²SCAN+rVV10": 0.91, "rev-vdW-DF2": 0.96, "optB88-vdW": 0.74, "HSE06-D3(BJ)": 0.88, "ωB97M-V": 0.65, "spread": "0.31 eV (34%)"}, "desorption_barrier_of_the_by_product_eV": {"r²SCAN+rVV10": 0.15, "rev-vdW-DF2": 0.15, "optB88-vdW": 0.23, "HSE06-D3(BJ)": 0.18, "ωB97M-V": 0.17, "spread": "0.08 eV (53%)"}, "vibrations": "estimated", "log10_prefactor_per_second_at_250_C": 13.5, "notes_on_the_results": {"doubts": ["Its saddle wasn't followed down to the reactants and the products."]}}, "log10_rate_of_the_fastest_reaction_per_site_per_second": {"r²SCAN+rVV10": [-15.7, -12.7, -10.7], "rev-vdW-DF2": [-16.3, -13.2, -11.1], "optB88-vdW": [-12.9, -10.5, -8.8], "HSE06-D3(BJ)": [-15.6, -12.6, -10.6]}, "other_reactions": [{"equation": "O–H* + Ru(tmm)(CO)₃ → O–Ru(CO)₃(tmm·H)*", "doubts": ["Some of these results are doubtful; see the notes after them."], "notes_on_the_results": {"doubts": ["At 250 °C its product mostly falls back.", "Its saddle wasn't followed down to the reactants and the products.", "Other bonds changed too, or an inhibitor was pushed up, and the energies include that."]}}]}}, "precursor_on_a_layer_with_one_molecule_missing": {"W(110)": {"not_searched": ["The clean face's reaction Ru(tmm)(CO)₃ → Ru(CO)₃* + tmm* wasn't searched here."], "whole_molecule": {"held_by": "no bond or hydrogen bond, going by distances", "shortest_distances_Å": {"its O to an inhibitor's H": 2.67}, "height_of_its_Ru_above_the_undisturbed_layer's_highest_heavy_atom_Å": 4.1, "bader_charge_of_the_bound_molecule_e": -0.01, "binding_energy_eV": {"r²SCAN+rVV10": -0.34, "rev-vdW-DF2": -0.26, "optB88-vdW": -0.41, "spread": "0.15 eV (44%)"}, "vibrations": "estimated", "desorption": {"log10_rate_constant_per_second": {"r²SCAN+rVV10": ["at once", "at once", "at once"], "rev-vdW-DF2": ["at once", "at once", "at once"], "optB88-vdW": ["at once", "at once", "at once"]}}}, "fastest_reaction_by_r²SCAN+rVV10_at_250_C": {"equation": "Ru(tmm)(CO)₃ → Ru(tmm)(CO)₂* + CO*", "doubts": ["Some of these results are doubtful; see the notes after them."], "sort": "scission of its Ru–CO bond", "lengths_at_its_top_Å": {"Ru–C, parting": 4.14}, "barrier_eV": {"r²SCAN+rVV10": 2.34, "rev-vdW-DF2": 2.44, "optB88-vdW": 2.33, "spread": "0.11 eV (5%)"}, "top_eV": {"r²SCAN+rVV10": 2.0, "rev-vdW-DF2": 2.19, "optB88-vdW": 1.92, "spread": "0.27 eV (14%)"}, "reaction_energy_eV": {"r²SCAN+rVV10": -0.33, "rev-vdW-DF2": -0.03, "optB88-vdW": -0.23, "spread": "0.30 eV (91%)"}, "vibrations": "estimated", "log10_prefactor_per_second_at_250_C": 12.7, "notes_on_the_results": {"doubts": ["The precursor reacts much more slowly here than on the full layer. That layer's easiest path was tried here too, less the missing molecule, and did worse than there. A real gap has full layer around it, so this doesn't show that it blocks better.", "Its saddle wasn't followed down to the reactants and the products.", "The search moved inhibitors by up to 2.6 Å across the face, and the energies include that. No barrier to those moves was calculated, so the layer may block more than this shows."]}}, "log10_rate_of_the_fastest_reaction_per_site_per_second": {"r²SCAN+rVV10": [-24.0, -19.6, -16.6], "rev-vdW-DF2": [-26.3, -21.4, -18.1], "optB88-vdW": [-23.0, -18.8, -15.9], "spread": [3.3, 2.6, 2.2]}, "other_reactions": [{"equation": "Ru(tmm)(CO)₃ → C₇H₅O₃Ru* + H*, by C–H scission", "r²SCAN+rVV10": {"reaction_energy_eV": 2.46}, "notes_on_the_results": {"doubts": ["The precursor reacts much more slowly here than on the full layer. That layer's easiest path was tried here too, less the missing molecule, and did worse than there. A real gap has full layer around it, so this doesn't show that it blocks better."]}}, {"equation": "[C₂H₃O₂]* + Ru(tmm)(CO)₃ → [C₂H₃O₂]Ru(tmm)(CO)₂* + CO, where the inhibitor's group is in square brackets", "doubts": ["Some of these results are doubtful; see the notes after them."], "r²SCAN+rVV10": {"reaction_energy_with_the_by_product_in_the_gas_eV": 1.6}, "notes_on_the_results": {"doubts": ["The precursor reacts much more slowly here than on the full layer. That layer's easiest path was tried here too, less the missing molecule, and did worse than there. A real gap has full layer around it, so this doesn't show that it blocks better.", "Its saddle wasn't followed down to the reactants and the products."]}}]}, "SiO₂": {"note": "These take the layer as given, though r²SCAN+rVV10 doesn't show it to stay at 150 or 250 or 350 °C.", "cell": "1.45 nm², with 121 atoms in the slab and its layer, 1×1 k-points and a cutoff of 540 eV", "whole_molecule": {"held_by": "no bond or hydrogen bond, going by distances", "shortest_distances_Å": {"its O to an inhibitor's C": 2.84}, "height_of_its_Ru_above_the_undisturbed_layer's_highest_heavy_atom_Å": 0.1, "bader_charge_of_the_bound_molecule_e": 0.0, "binding_energy_eV": {"r²SCAN+rVV10": -0.65, "rev-vdW-DF2": -0.53, "optB88-vdW": -0.79, "HSE06-D3(BJ)": -0.65, "ωB97M-V": -0.69, "spread": "0.26 eV (40%)"}, "vibrations": "estimated", "desorption": {"log10_prefactor_per_second_at_250_C": 17.6, "log10_rate_constant_per_second": {"r²SCAN+rVV10": [11.2, 12.4, "at once"], "rev-vdW-DF2": [12.6, "at once", "at once"], "optB88-vdW": [9.5, 11.0, 12.1], "HSE06-D3(BJ)": [11.1, 12.4, "at once"], "ωB97M-V": [10.6, 12.0, 12.9], "spread": [3.1, null, null]}}}, "fastest_reaction_by_r²SCAN+rVV10_at_250_C": {"equation": "O–H* + Ru(tmm)(CO)₃ → O–Ru(CO)₃(tmm·H)*", "doubts": ["Some of these results are doubtful; see the notes after them."], "sort": "addition of the face's O–H to its tmm ligand and its Ru", "lengths_at_its_top_Å": {"O–H, parting": 1.6, "H–C, forming": 1.23, "Ru–O, forming": 2.99}, "barrier_eV": {"r²SCAN+rVV10": 1.44, "rev-vdW-DF2": 1.32, "optB88-vdW": 1.26, "HSE06-D3(BJ)": 1.42, "ωB97M-V": 1.42, "spread": "0.18 eV (12%)"}, "top_eV": {"r²SCAN+rVV10": 0.79, "rev-vdW-DF2": 0.79, "optB88-vdW": 0.47, "HSE06-D3(BJ)": 0.77, "ωB97M-V": 0.73, "spread": "0.32 eV (41%)"}, "reaction_energy_eV": {"rev-vdW-DF2": -0.29, "optB88-vdW": -0.68, "HSE06-D3(BJ)": -0.39, "ωB97M-V": -0.5}, "vibrations": "calculated and estimated", "log10_prefactor_per_second_at_250_C": 12.5, "notes_on_the_results": {"doubts": ["By r²SCAN+rVV10 at 250 °C its product mostly falls back, so its rate rests on the assumed further step, and would be higher if that is quicker."]}}, "log10_rate_of_the_fastest_reaction_per_site_per_second": {"r²SCAN+rVV10": [-10.7, -10.4, -10.7], "rev-vdW-DF2": [-11.3, -11.0], "optB88-vdW": [-7.0, -8.0, -8.0], "HSE06-D3(BJ)": [-10.5, -10.8, -10.1], "ωB97M-V": [-9.9, -9.8, -8.6]}, "other_reactions": [{"equation": "Ru(tmm)(CO)₃ → Ru(tmm)(CO)₂* + CO", "r²SCAN+rVV10": {"reaction_energy_with_the_by_product_in_the_gas_eV": 1.31}}, {"equation": "[C₂H₃O₂]* + Ru(tmm)(CO)₃ → [C₂H₃O₂]Ru(tmm)(CO)₂* + CO, where the inhibitor's group is in square brackets", "doubts": ["Some of these results are doubtful; see the notes after them."], "r²SCAN+rVV10": {"reaction_energy_with_the_by_product_in_the_gas_eV": 0.98}, "notes_on_the_results": {"doubts": ["Its saddle wasn't followed down to the reactants and the products."]}}]}}, "comparison": {"about": "These are calculated steps on ideal slabs, and no forecast of whether or where a film grows, even where the methods agree. A rule that we built on such steps called 22 of 50 published cases of selective deposition rightly (44%), where always saying “no selectivity” gets 25. What follows comes from the same states as the rates above. The precursor's uptake is how often an empty site gains it for at least a second. Where the bound molecule stays that long, every collision is assumed to count, less any that a calculated saddle before that state turns back. Otherwise it's the collisions times the chance of its likeliest reaction that leaves its central atom there. It has a range where a product can fall back or carry that atom off, or where the whole molecule, if it ignored its neighbours, would fill most sites but leaves within a second, as the further step that uses that state up takes a second or no time. Where r²SCAN+rVV10 has a by-product leave within that second, its calculated exit is the further step, and gives no range. By our own criterion the inhibitor stays where a lone molecule takes the layer's form within 100 s at 100 Pa, and then can't return to the gas within a second. A form that loses an H to a metal, or an acidic one to a bare metallic nitride's N or a metal's adsorbed O (whose hop to the metal is assumed), stays instead unless it's over 0.2 eV uphill in free energy, with that H adsorbed or gone as H₂ at 0.1 Pa, and always where we lack the H's energy. The layer is then taken to be complete, unless heat removes one of its molecules, or takes one over the top of a scission on a metal (other than a β hydrogen's), within a second, which may only thin it, and the precursor then has no rate. Nor has it where a form that wouldn't last crosses such a top, or loses one of two fragments other than H, sooner than it returns to the gas. Otherwise, where no form stays the surface is taken to be clean, though a few molecules may still break there, and where only another form does, whose layer wasn't calculated, the precursor has no rate. A layer is full by our own cut-off on what a further molecule gains, and a missing molecule's site is as it was before the inhibitor came. Further bonds, cross-links and reactions of a molecule's leftover ligands are left out, and only a few sorts of loss were searched. A form that has given off a by-product is assumed not to return, though on a hydroxylated oxide it might, by taking a neighbouring OH's proton.", "the_inhibitor's_fate": {"W(110)": {"note": "These leave out a possible way of decomposing, which wasn't searched.", "r²SCAN+rVV10": ["stays", "stays", "stays"], "rev-vdW-DF2": ["stays", "stays", "stays but may not fill its layer"], "optB88-vdW": ["stays", "stays", "stays"]}, "SiO₂": {"r²SCAN+rVV10": ["is thinned by heat", "is thinned by heat", "is thinned by heat"], "rev-vdW-DF2": ["is thinned by heat", "is thinned by heat", "is thinned by heat"], "optB88-vdW": ["is thinned by heat", "is thinned by heat", "is thinned by heat"], "HSE06-D3(BJ)": ["stays", "is thinned by heat", "is thinned by heat"], "ωB97M-V": ["is thinned by heat", "is thinned by heat", "is thinned by heat"]}}, "log10_of_the_precursor's_uptake_on_W(110)_over_that_on_SiO₂": {"without the inhibitor": {"r²SCAN+rVV10": [7.6, 8.0, "7.0 to 9.6"], "rev-vdW-DF2": [8.5, "7.9 to 9.6", "7.5 to 11.0"], "optB88-vdW": [4.5, "4.7 to 6.4", "4.8 to 8.3"], "spread": [4.0, 3.3, 2.7]}}, "at_250_C": {"the inhibitor": "By r²SCAN+rVV10, on W(110) the inhibitor stays, and on SiO₂ it is thinned by heat. On W(110) the layer may decompose far sooner than calculated, by a scission that wasn't searched. On SiO₂ heat removes a better-held molecule of the layer in about 10^-3 s (C₂H₃O₂* + H* → AcOH, +1.6 eV), but that uses up the acidic H, and so only thins it. What that leaves can differ from the calculated gap.", "without the inhibitor": "By r²SCAN+rVV10, on W(110) the precursor binds by 6.1 eV and stays, and is assumed to be taken up at every collision, which is an upper limit, as any barrier on its way in is left out. On W(110) its bound state already has a bond far longer than in the gas, and so is partly reacted. On SiO₂ the precursor is taken up by reacting (O–H* + Ru(tmm)(CO)₃ → O–Ru(CO)₃(tmm·H)*), at about 10^-4 s⁻¹. Its calculated uptake is at least tenfold faster on W(110) by all 3 methods."}}}